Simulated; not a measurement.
{"formula": "MgAg", "space_group": "Pm-3m", "property": "relaxed structure and ground state", "method": {"name": "r²SCAN+D4", "program": "dft", "in_general": "The crystal is relaxed with density functional theory in a plane-wave PAW code, using r²SCAN+D4, with spin. That is r²SCAN, a meta-GGA functional, with the D4 correction for dispersion forces. DFT starts from a learned potential's guess (PET-MAD or PET-OMat) where that lies near the starting structure, and from the starting structure too where the guess goes far. A few collinear magnetic orders are tried wherever a moment survives, and the relaxation keeps the starting symmetry unless such an order lowers it. All this is at 0 K, for perfectly ordered crystals, without zero-point energy, spin–orbit coupling or a Hubbard U. D4 adds an attraction between pairs of atoms, whose strength goes by their elements, their numbers of neighbours and their estimated charges, and a term for triples. For many elements the pairs' strength can change abruptly with the number of neighbours, which put steps of up to 40 meV per atom in the energies of their measured crystals as we scaled the cells. Such steps turned up with Be, Na, Mg, K, Ca, Cr, Mn, Fe, Co, Ni, Rb, Sr, Tc, Ru, Pd, In, Sn, Cs, Ba, Eu, Re, Os, Tl and Pb, though seldom with some of them. Smaller ones, of up to about 7 meV per atom, also turned up with some of the other elements, most often Mo and W."}, "notes": ["The dispersion term of r²SCAN+D4 can change abruptly with an atom's number of neighbours. As we scaled measured crystals' cells, this put steps of up to 29 meV per atom in the energies of some with Mg. We didn't check this crystal or its elements' references for such a step. One could make its cell and energy wrong."], "structure": {"cell": {"a": 3.292}, "sites": [["Mg", "1a", 0, 0, 0], ["Ag", "1b", 0.5, 0.5, 0.5]], "relaxed_in": "r²SCAN+D4", "starting_structure": "a measured one from the Crystallography Open Database", "before_relaxation": {"space_group": "Pm-3m", "cell": {"a": 3.311}, "sites": [["Mg", "1a", 0, 0, 0], ["Ag", "1b", 0.5, 0.5, 0.5]]}}, "values": {"volume_Å3_per_atom": 17.83, "density_g_per_cm3": 6.15, "formation_energy_eV_per_atom": -0.197, "band_gap_eV": 0.0, "magnetic_order": "none"}, "measured": ["Measured at an unlisted temperature: a = 3.311 Å (Matsuo et al., Scripta Metallurgica, 1978; COD 1509456). The relaxed volume is 1.7% smaller."], "notes_on_the_results": {"notes": ["Relaxed MgAg: space group Pm-3m, 2 atoms in the primitive cell, 17.83 Å³ per atom, 6.15 g/cm³", "Neighbours: Mg has 8 Ag at 2.85 Å and 6 Mg at 3.29 Å. Ag has 8 Mg at 2.85 Å and 6 Ag at 3.29 Å.", "Formation energy: −0.197 eV per atom, from hcp Mg (space group P6_3/mmc) and fcc Ag (space group Fm-3m).", "Magnetism: no moments. No lower state came from starting with parallel spins.", "Band gap (r²SCAN+D4): none, so it is a metal. The density of states at the Fermi level, averaged over about 0.1 eV, is 0.27 per eV per atom."]}, "run_times": {"this_calculation": ["The learned potential PET-MAD, first guess at the structure, which DFT may not use (2 atoms): 14 s on 4 vCPUs (Intel Xeon).", "r²SCAN+D4 single point, 4 runs (2 atoms): from 3 s (256 k-points, spin-polarised) to 8 s (1,458 k-points, spin-polarised, light settings) on 4 vCPUs, summing to 17 s.", "r²SCAN+D4 relaxation, 2 runs (2 atoms, 4 steps): 12 s (2,916 k-points) and 24 s (5,488 k-points) on 4 vCPUs (Intel Xeon).", "r²SCAN+D4 single point with band energies (2 atoms, 1,372 k-points, bands at 204 k-points): 3 s on 4 vCPUs (AMD EPYC).", "Together these used 4.7 vCPU-minutes."]}}